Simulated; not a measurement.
{"formula": "La3YMg", "space_group": "C2/m", "property": "plasma frequency and Fermi velocity", "method": {"name": "r²SCAN", "program": "The DFT code and BoltzTraP2 26.3.1", "known_error": "In our tests on 28 metals, its plasma frequencies missed the measured ones by 13% in the median and were mostly too high, most of all in the magnets Fe and FeSn, at 1.7 and 2.6 times the measured."}, "notes": ["BoltzTraP2 interpolated the bands from 1326 irreducible k-points. The sums over the Fermi surface are at 300 K, without spin–orbit coupling. The plasma frequency is Drude's, unscreened. All electrons are taken to have one mean free path λ, which isn't calculated. Correlations that make electrons heavier are left out.", "These are the figures of the magnetic order that is given, and can change much with that order.", "The remaining notes are on the crystal's structure and ground state.", "r²SCAN can give a metal moments that are too large, or that the real one lacks, and can choose the wrong order."], "values": {"plasma_frequency_eV": 2.29, "rms_fermi_velocity_1e5_m_per_s": 2.52, "resistivity_times_mean_free_path_1e-16_ohm_m2": 25.5, "lowest_plasma_frequency_eV": 1.92, "highest_plasma_frequency_eV": 2.61, "resistivity_times_mean_free_path_along_best_axis_1e-16_ohm_m2": 19.3, "resistivity_times_mean_free_path_along_worst_axis_1e-16_ohm_m2": 35.1, "spin_polarisation_of_current_percent": 1}, "structure": {"cell": {"a": 11.82, "b": 5.51, "c": 10.666, "beta": 96.8}, "sites": [["La", "4i", 0.088, 0, 0.3763], ["La", "4i", 0.1548, 0, 0.0511], ["La", "4i", 0.2305, 0, 0.7236], ["Y", "4i", 0.4674, 0, 0.1592], ["Mg", "4i", 0.3802, 0, 0.4424]], "relaxed_in": "r²SCAN", "starting_structure": "a calculated one from the Alexandria database"}, "ground_state": {"method": "r²SCAN", "program": "dft", "energy_above_hull_meV_per_atom": 46, "magnetic_order": "ferromagnetic"}, "notes_on_the_results": {"notes": ["The plasma frequency is 2.61 eV along b, 2.29 at 14° from the normal to the ab plane and 1.92 at 14° from a, with a root mean square of 2.29.", "The resistivity times λ is 19.3 × 10⁻¹⁶ Ω m² along b, 26.7 at 11° from the normal to the ab plane and 35.1 at 11° from a, with a harmonic mean of 25.5.", "The mean plasma frequency is 1.63 eV for the majority spin and 1.61 eV for the minority spin, which add in squares. In these sums the two spins have 0.50 and 0.59 states per eV and atom, with root-mean-square velocities of 2.64 and 2.41 × 10⁵ m/s. With one relaxation time, the current's spin polarisation is 1%, in favour of the majority spin."]}, "run_times": {"this_property": ["r²SCAN single point with band energies, 8 runs (10 atoms, 300 k-points, spin-polarised): from 57 s (bands at 69 k-points) to 1.8 min (bands at 663 k-points) on 16 vCPUs (AMD EPYC), summing to 11 min.", "BoltzTraP2, band interpolation and Boltzmann transport, 4 runs (10 atoms): from 4 s (19 bands, 69 irreducible k-points) to 12 s (20 bands, 1,326 irreducible k-points) on 4 vCPUs (AMD EPYC), summing to 27 s.", "Together these used 3.0 vCPU-hours."]}}